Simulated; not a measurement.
{"formula": "SrIrF6", "space_group": "R-3", "property": "band gap and magnetic moments under pressure", "method": {"name": "r²SCAN, from cells of slightly less and more volume with the shape and atoms relaxed, at 0 K", "program": "The DFT code (and the DFT code for the ground state's spin–orbit coupling)", "known_error": "In our tests of r²SCAN on nine mostly stiff crystals without moments, the gap's dE/d ln V was on average 1.0 eV from the measured one and its dE/dP 7 meV per GPa, though a soft crystal's error per GPa can be many times that, and those tests say nothing of a magnet's slopes."}, "notes": ["The slopes leave out spin–orbit coupling, which can change them.", "The remaining notes are on the crystal's structure and ground state.", "The magnetic orders were compared without spin–orbit coupling, which is strong on Ir, and can change which is lowest.", "r²SCAN can choose the wrong magnetic order, or give one to a crystal that really has none."], "caution": "Some of these results are doubtful; see the notes after them.", "structure": {"cell": {"a": 5.365, "c": 15.367}, "sites": [["Sr", "3a", 0, 0, 0], ["Ir", "3b", 0, 0, 0.5], ["F", "18f", 0.0526, 0.3659, 0.2417]], "relaxed_in": "r²SCAN", "starting_structure": "a calculated one, made by putting other elements into a structure from the Materials Project or the Crystallography Open Database and relaxing it with the learned potential PET-OMat"}, "values": {"gap_slope_with_pressure_meV_per_GPa": -15.8, "gap_slope_with_log_volume_eV": 0.2, "least_direct_gap_slope_with_log_volume_eV": 0.26, "log_moment_slope_with_log_volume": 0.01, "hydrostatic_bulk_modulus_GPa": 12.7}, "ground_state": {"method": "r²SCAN", "program": "The DFT code, and the DFT code for spin–orbit coupling, in r²SCAN's locally collinear form", "energy_above_hull_meV_per_atom": 34, "band_gap_eV": 0.48, "band_gap_with_spin_orbit_eV": 0.72, "magnetic_order": "ferromagnetic", "kind_of_order_is_decided_in_this_method": false}, "notes_on_the_results": {"notes": ["With 2% less and more volume (steps of 0.02 in ln V), and the shape and atoms relaxed, in the same magnetic order, the pressure changes by +0.29 and −0.22 GPa, which is a bulk modulus of 12.7 GPa. Each 1% of volume changes a by 0.49% and c by 0.02%.", "The r²SCAN gap changes by −6 meV when squeezed and by +2 meV when stretched, so dE/d ln V is 0.20 eV and dE/dP is −15.8 meV per GPa. The two sides differ, so that slope is rough.", "The least direct gap changes by −5 meV when squeezed and by +5 meV when stretched, so its dE/d ln V is 0.26 eV and its dE/dP is −20.2 meV per GPa.", "The integral of the spin density's size, which is 0.14 μB per atom, changes by −0.03% when squeezed and by +0.03% when stretched, so d ln m/d ln V is 0.01. The net moment doesn't change.", "Its elastic constants didn't settle whether the structure is mechanically stable, and these results are for it with its symmetry kept.", "A slope of under 1 eV in the volume is within the method's error, so even its sign is unsure.", "The remaining notes are on the crystal's structure and ground state.", "The crystal lies 34 meV per atom above another structure of this formula, one built by analogy with a form of BaIrF₆, in space group P-1.", "The magnetic order is undecided, since the lowest states are too close to rank with confidence.", "The gap depends on the order: in r²SCAN and on the same k-points, another state, with opposed spins and no net moment, has a gap that is 0.09 eV wider.", "Without a U, the gap in r²SCAN of a compound with moments on an open d shell can be several times too narrow.", "Spin–orbit coupling takes the ground state's largest spin moment from 0.53 to 0.09 μB.", "The two runs' gaps are 0.75 eV with the coupling and 0.51 eV without it, and the gap that is given adds that change to the ground state's own.", "With spin–orbit coupling, Ir's spin density can point many ways within each atom, and r²SCAN has no unique form for that. The run with it takes the locally collinear form, which follows the spin's direction at each point. The gap and Ir's spin can depend strongly on that choice, and on the code. The projected form, which is the DFT code's default and takes only the spin along one axis, tends to give narrower gaps, and the multicollinear form wider ones. None is known to be the most accurate."]}, "run_times": {"this_property": ["r²SCAN relaxation in a fixed cell, 7 runs (8 atoms, 7×7×7 k-mesh, spin-polarised): from 8 s (3 steps) to 17 s (4 steps) on 16 vCPUs (AMD EPYC), summing to 84 s.", "r²SCAN single point with band energies, 3 runs (8 atoms, 7×7×7 k-mesh, spin-polarised): from 7 s (bands at 53 k-points) to 9 s (bands at 55 k-points) on 16 vCPUs (AMD EPYC), summing to 25 s.", "Together these used 29 vCPU-minutes."]}}